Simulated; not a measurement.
{"formula": "DyZnTl", "space_group": "P6_3/mmc", "property": "plasma frequency and Fermi velocity", "method": {"name": "r²SCAN", "program": "Our DFT code and BoltzTraP2 26.3.1", "known_error": "In our tests on 28 metals, its plasma frequencies missed the measured ones by 13% in the median and were mostly too high, most of all in the magnets Fe and FeSn, at 1.7 and 2.6 times the measured."}, "notes": ["BoltzTraP2 interpolated the bands from 308 irreducible k-points. The sums over the Fermi surface are at 300 K, without spin–orbit coupling. The plasma frequency is Drude's, unscreened. All electrons are taken to have one mean free path λ, which isn't calculated. Correlations that make electrons heavier are left out.", "The remaining notes are on the crystal's structure and ground state.", "A real form can lie above another if it is made at high pressure or temperature. DFT can also misrank two forms, as r²SCAN puts rutile above anatase, and hcp Co above bcc.", "Dy is calculated as trivalent, with its 4f electrons held in the core, so their moment and levels are left out. Its PAW file is pslibrary's, regenerated with an added f projector that was set by agreement with VASP.", "The ground state's values with spin–orbit coupling are our DFT code's without it, plus the changes that VASP finds in r²SCAN, since our DFT code can't add it with our PAW files that hold 4f electrons in the core."], "structure": {"cell": {"a": 4.627, "c": 7.332}, "sites": [["Dy", "2a", 0, 0, 0], ["Zn", "2c", "1/3", "2/3", 0.25], ["Tl", "2d", "1/3", "2/3", 0.75]], "relaxed_in": "r²SCAN", "starting_structure": "a calculated one from the Materials Project"}, "values": {"plasma_frequency_eV": 3.55, "rms_fermi_velocity_1e5_m_per_s": 4.69, "resistivity_times_mean_free_path_1e-16_ohm_m2": 22.1, "lowest_plasma_frequency_eV": 2.45, "highest_plasma_frequency_eV": 3.98, "resistivity_times_mean_free_path_along_best_axis_1e-16_ohm_m2": 18.5, "resistivity_times_mean_free_path_along_worst_axis_1e-16_ohm_m2": 36.2}, "ground_state": {"method": "r²SCAN", "program": "our DFT code", "energy_above_hull_meV_per_atom": 57, "magnetic_order_without_4f_moments": "none"}, "notes_on_the_results": {"notes": ["The plasma frequency is 3.98 eV in the ab plane and 2.45 along c, with a root mean square of 3.55. On their own k-mesh, these sums have 0.50 states per eV and atom at the Fermi level.", "The resistivity times λ is 18.5 × 10⁻¹⁶ Ω m² in the ab plane and 36.2 along c, with a harmonic mean of 22.1.", "The remaining notes are on the crystal's structure and ground state.", "The crystal lies 57 meV per atom above another structure of this formula, one from OQMD in space group P6_3mc."]}, "run_times": {"this_property": ["Our DFT code, r²SCAN single point with band energies, 2 runs (6 atoms, 486 k-points): 15 s (bands at 56 k-points) and 17 s (bands at 120 k-points) on 4 vCPUs (AMD EPYC).", "Our DFT code, r²SCAN single point with band energies, 3 runs (6 atoms, 486 k-points): from 7 s (bands at 308 k-points) to 8 s (bands at 320 k-points) on 16 vCPUs (AMD EPYC), summing to 22 s.", "BoltzTraP2, band interpolation and Boltzmann transport, 3 runs (6 atoms): from 7 s (5 bands, 120 irreducible k-points) to 9 s (6 bands, 308 irreducible k-points) on 4 vCPUs (AMD EPYC), summing to 24 s.", "Together these used 9.6 vCPU-minutes."]}}